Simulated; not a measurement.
{"formula": "K3Y3PuSe8", "space_group": "R-3m", "property": "orbital make-up of the electronic states", "method": {"name": "r²SCAN+rVV10, with Löwdin's projections of the states", "program": "our DFT code", "known_error": "In our tests on 61 crystals, our DFT code and VASP agreed within 0.05 eV on a centre and 1 point on a share nine times in ten, but another choice of orbitals often changes a share by 10 to 60% of itself, and typically moves a centre by 0.1 eV, or by 0.3 for an early metal's d and 0.7 for a metal's p."}, "notes": ["Our DFT code projects the states on free atoms' orbitals, made orthogonal by Löwdin's method, and our own script averages over energy, so counts and shares are approximate.", "A shell's centre is the mean energy of the middle 80% of its filled states, over all its element's atoms, and its marks are the means around their 10% and 90% points. Its count includes its share of the bonds, so a formally empty shell has one too.", "Energies are from the valence-band top, and states are counted down to −12 eV, or −17 for K 3p, Y 4d, Pu 6d and Se 4p. A shell may have gaps between its marks, so its centre is a mean and needn't be a level. Weight in a distant band can pull a mark far out, and the centre too.", "In reality the 5f states of Pu are much changed by spin–orbit coupling and by correlation, which are left out, so their figures are only a rough guide.", "The shares of the highest filled and the lowest empty state are means over any states that are degenerate with them. Those within 0.3 eV can differ, since a flatter band nearby can outweigh that state.", "The rest of the states lies in shells that aren't named, such as most elements' outer s, or in no orbital, as between the atoms. Most metals' empty p shells aren't projected on, so their neighbours' counts and shares take in part of that weight.", "The d shells of Y and Pu are wide enough to take in part of the neighbours' states, so their weight in the filled states can be too high.", "These states are calculated without spin–orbit coupling, which would split Se 4p.", "The remaining notes are on the crystal's structure and ground state.", "A partly filled 5f shell has several states in r²SCAN, and a calculation can end in one that is up to 0.1 eV per atom above the lowest, with another gap and another ranking of the magnetic orders.", "r²SCAN puts the filled 5f levels of plutonium too high and the empty ones too low, so the real gap may be much wider than r²SCAN's.", "r²SCAN+rVV10 can choose the wrong magnetic order, or give one to a crystal that really has none."], "caution": "The crystal's structure or ground state is in some doubt; see the notes after the results.", "values": {"filled_shells": {"K 3p": {"electrons_per_atom": 6.0, "centre_eV": -13.32, "lower_mark_eV": -13.4, "upper_mark_eV": -13.1}, "Y 4d": {"electrons_per_atom": 1.7, "centre_eV": null, "lower_mark_eV": null, "upper_mark_eV": -1.3}, "Pu 6d": {"electrons_per_atom": 2.4, "centre_eV": null, "lower_mark_eV": null, "upper_mark_eV": -1.6}, "Pu 5f": {"electrons_per_atom": 5.1, "centre_eV": -1.37, "lower_mark_eV": -2.1, "upper_mark_eV": -0.5}, "Se 4p": {"electrons_per_atom": 4.8, "centre_eV": -1.75, "lower_mark_eV": -2.9, "upper_mark_eV": -0.8}}, "shares_within_0.3_eV_of_the_valence_band_top_percent": {"Se 4p": 61, "Pu 5f": 33, "Y 4d": 4, "Pu 6d": 1, "the rest": 2}, "shares_within_0.3_eV_of_the_conduction_band_bottom_percent": {"Pu 5f": 81, "Se 4p": 15, "Y 4d": 3, "the rest": 1}, "shares_of_the_highest_filled_state_percent": {"Se 4p": 60, "Pu 5f": 39, "the rest": 2}, "shares_of_the_lowest_empty_state_percent": {"Pu 5f": 87, "Se 4p": 9, "Y 4d": 3, "the rest": 1}}, "structure": {"cell": {"a": 8.334, "c": 22.768}, "sites": [["K", "9d", 0.5, 0, 0.5], ["Y", "9e", 0.5, 0, 0], ["Pu", "3a", 0, 0, 0], ["Se", "6c", 0, 0, 0.264], ["Se", "18h", 0.1657, 0.8343, 0.0673]], "relaxed_in": "r²SCAN+rVV10", "starting_structure": "a calculated one from the Alexandria database"}, "ground_state": {"method": "r²SCAN+rVV10", "program": "our DFT code", "energy_above_hull_meV_per_atom": 40, "magnetic_order": "antiferromagnetic", "kind_of_order_is_decided_in_this_method": false}, "notes_on_the_results": {"notes": ["Part of Y 4d lies far down, among the s bands, which pull its lower mark down to −10.6 eV, and can pull its centre too, which comes out at −2.77 eV, so neither is given as a value.", "Part of Pu 6d lies far down, among the s bands, which pull its lower mark down to −11.9 eV, and can pull its centre too, which comes out at −3.97 eV, so neither is given as a value.", "The highest energy at which K 3p holds most of the states is −13.24 eV, and the next band begins 0.75 eV above that.", "The remaining notes are on the crystal's structure and ground state.", "The ground state's moments on plutonium are the spins alone, without the orbital moments that spin–orbit coupling brings. The real moments on plutonium, and their order, may be quite different, or they may vanish.", "The magnetic order is undecided, since the lowest states are too close to rank with confidence.", "The ground state's band edges weren't searched for again with spin–orbit coupling, so its gap with that may be too wide."]}, "run_times": {"this_property": ["Our DFT code, r²SCAN+rVV10 single point with density of states (30 atoms, 4×4×4 k-mesh, 8×8×8 k-mesh for the density of states, spin-polarised): 21 min on 16 vCPUs (Intel Xeon)."]}}